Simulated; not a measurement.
{"formula": "Eu2Pt3Sn5", "space_group": "Cmc2_1", "property": "Mössbauer parameters", "of": {"nucleus": "151Eu"}, "method": {"name": "r²SCAN", "program": "dft", "known_error": "In our tests its isomer shifts missed 26 measured ones by 1.3 mm/s on average, of a range of 14."}, "notes": ["The parameters are for atoms at rest. Velocities are for the γ ray of 21.54 keV. The coupling is eQVzz, for the ground level's tabulated quadrupole moment Q of +903 mb (Stone, IAEA, INDC(NDS)-0833, 2021). A site's number counts its element's sites in the structure's order.", "The isomer shift is against EuF₃, from the density at the nucleus by a straight line that is fitted to the measured shifts of 26 sites. It spreads the shifts of Eu(II) about half as widely again as they are measured. For Eu(III) it has held only in oxides and a fluoride. Beside Cl and Br, r²SCAN left that ion partly divalent, and its shift 4 mm/s too low. We haven't compared this nucleus's calculated couplings with measured ones.", "Spin–orbit coupling is left out, which can move the gradients at and beside Eu, Pt and Sn. In our tests it moved some heavy elements' by next to nothing, and Bi's in Bi₂Se₃ by over half.", "The gradients are those of the magnetic state, whose order, uneven filling of the orbitals or slight distortion can give a site a gradient or an asymmetry that the structure's symmetry forbids.", "In a metal, Eu that is really trivalent or of intermediate valence can come out too nearly divalent, with a shift that is several mm/s too low.", "A range runs over a site's atoms, which the magnetic state makes differ.", "The remaining notes are on the crystal's structure and ground state.", "r²SCAN puts Eu's filled 4f levels too high, which narrows the gap of a compound of divalent Eu or closes it, and its volume can be 5% too small.", "r²SCAN can choose the wrong magnetic order in a metal."], "caution": "The crystal's structure or ground state is in some doubt; see the notes after the results.", "structure": {"cell": {"a": 4.54, "b": 26.808, "c": 7.414}, "sites": [["Eu", "4a", 0, 0.0226, 0], ["Eu", "4a", 0, 0.3264, 0.019], ["Pt", "4a", 0, 0.1067, 0.7415], ["Pt", "4a", 0, 0.2786, 0.527], ["Pt", "4a", 0, 0.4484, 0.7848], ["Sn", "4a", 0, 0.0972, 0.3736], ["Sn", "4a", 0, 0.2051, 0.8146], ["Sn", "4a", 0, 0.2095, 0.2374], ["Sn", "4a", 0, 0.381, 0.4914], ["Sn", "4a", 0, 0.4516, 0.1637]], "relaxed_in": "r²SCAN", "starting_structure": "a calculated one from the Open Quantum Materials Database"}, "values": {"sites": {"Eu1": {"isomer_shift_mm_per_s": -7.7, "quadrupole_coupling_mm_per_s": {"from": -4.42, "to": -4.23}, "Vzz_1e21_V_per_m2": {"from": -3.52, "to": -3.36}, "asymmetry": {"from": 0.67, "to": 0.71}, "Vzz_axis": "at 45° to its shortest bond (to Pt)"}, "Eu2": {"isomer_shift_mm_per_s": -10.5, "quadrupole_coupling_mm_per_s": 9.09, "Vzz_1e21_V_per_m2": 7.24, "asymmetry": 0.42, "Vzz_axis": "at 61° to its shortest bond (to Sn)"}}, "mean_isomer_shift_mm_per_s": -9.1}, "ground_state": {"method": "r²SCAN", "program": "dft", "energy_above_hull_meV_per_atom": 0, "magnetic_order": "antiferromagnetic", "kind_of_order_is_decided_in_this_method": false}, "notes_on_the_results": {"notes": ["At Eu1, a coarser mesh of k-points changes the quadrupole coupling by 0.25 mm/s.", "No hyperfine field is given, since in our tests at Eu and Gd its contact part was 3 to 8 times the whole measured field.", "The remaining notes are on the crystal's structure and ground state.", "The magnetic order is undecided, since the lowest states are too close to rank with confidence.", "Spin–orbit coupling takes the ground state's density of states at the Fermi level from 0.48 to 0.70 per eV per atom. So large a change may come from a sharp peak, and is then unreliable."]}, "run_times": {"this_property": ["r²SCAN single point with electric field gradients (40 atoms, 135 k-points, spin-polarised): 12 min on 32 vCPUs (AMD EPYC).", "r²SCAN single point with electric field gradients (40 atoms, 63 k-points, spin-polarised): 14 min on 16 vCPUs (AMD EPYC).", "Together these used 10 vCPU-hours."]}}